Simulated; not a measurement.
{"formula": "PrMnO3", "space_group": "Pnma", "property": "orbital make-up of the electronic states", "method": {"name": "r²SCAN+U (U = 1.7 eV on Mn), with Löwdin's projections of the states", "program": "our DFT code", "known_error": "In our tests on eleven compounds of Cr to Ni, VASP's U, which acts on other orbitals than our DFT code's, gave the d states 1 to 9 points more of the valence edge, in one made the lowest empty state another band's, and moved the d states' centre up by up to 0.4 eV and the anion's p down by up to 0.6 in the five where those were compared, while another choice of orbitals often changes a share by 10 to 60% of itself."}, "notes": ["Our DFT code projects the states on free atoms' orbitals, made orthogonal by Löwdin's method, and our own script averages over energy, so counts and shares are approximate.", "A shell's centre is the mean energy of the middle 80% of its filled states, over all its element's atoms, and its marks are the means around their 10% and 90% points. Its count includes its share of the bonds, so a formally empty shell has one too.", "What a shell has below the lowest energy that is counted, as in the 2s bands of N, O and F, is left out, so its count can be short.", "Energies are from the Fermi level, and states are counted down to −12 eV. A shell may have gaps between its marks, so its centre is a mean and needn't be a level. Weight in a distant band can pull a mark far out, and the centre too.", "The U lowers the filled states of the shell that it acts on and raises the empty ones, so these figures depend on its size.", "Densities of states are of both spins, and are converged to about 5%, except beside narrow peaks and in dips. Those at the Fermi level are averaged over about 0.1 eV, so beside a steep edge they take in its tail.", "The rest of the states lies in shells that aren't named, such as most elements' outer s, or in no orbital, as between the atoms. Most metals' empty p shells aren't projected on, so their neighbours' counts and shares take in part of that weight.", "The d shell of Pr is wide enough to take in part of the neighbours' states, so its weight in the filled states and at the Fermi level can be too high.", "The remaining notes are on the crystal's structure and ground state.", "Pr is calculated as trivalent, with its 4f electrons held in the core, so their moment and levels are left out. Its PAW file is pslibrary's, regenerated with an added f projector that was set by agreement with VASP.", "r²SCAN+U can choose the wrong magnetic order, or give one to a crystal that really has none."], "caution": "The crystal's structure or ground state is in some doubt; see the notes after the results.", "values": {"filled_shells": {"Pr 5d": {"electrons_per_atom": 1.2, "centre_eV": -4.25, "lower_mark_eV": -6.0, "upper_mark_eV": -2.5}, "Mn 3d": {"electrons_per_atom": 4.9, "centre_eV": -4.29, "lower_mark_eV": -6.2, "upper_mark_eV": -1.6}, "O 2p": {"electrons_per_atom": 5.0, "centre_eV": -3.79, "lower_mark_eV": -5.9, "upper_mark_eV": -2.1}}, "states_at_the_fermi_level_per_eV_per_atom": 0.034, "mean_states_per_eV_per_atom_in_ranges_from_the_fermi_level": {"−1.5 to 0 eV": 0.13, "−0.3 to 0 eV": 0.075, "0 to 0.3 eV": 0.024, "0 to 1.5 eV": 0.064}, "shares_at_the_fermi_level_percent": {"Mn 3d": 46, "O 2p": 45, "Pr 5d": 1, "the rest": 8}, "states_at_the_fermi_level_per_eV_per_atom_of_its_element": {"Pr 5d": 0.002, "Mn 3d": 0.079, "O 2p": 0.025}}, "structure": {"cell": {"a": 5.818, "b": 7.658, "c": 5.483}, "sites": [["Pr", "4c", 0.0642, 0.25, 0.4872], ["Mn", "4a", 0, 0, 0], ["O", "4c", 0.4807, 0.25, 0.5845], ["O", "8d", 0.1887, 0.5432, 0.7189]], "relaxed_in": "r²SCAN+U (U = 1.7 eV on Mn)", "starting_structure": "a measured one from the Crystallography Open Database"}, "ground_state": {"method": "r²SCAN+U", "program": "our DFT code", "energy_above_hull_meV_per_atom": 0, "magnetic_order_without_4f_moments": "ferromagnetic", "kind_of_order_is_decided_in_this_method": false}, "notes_on_the_results": {"notes": ["Within 1.5 eV of the Fermi level the density of states, per eV and atom and averaged over about 0.1 eV, is highest (0.23) at −1.00 eV. It stays above half of that from −1.38 to −0.68 eV. Within 1.5 eV of the Fermi level it is lowest (0.024) at +0.10 eV.", "The remaining notes are on the crystal's structure and ground state.", "The magnetic order is undecided, since the lowest states are too close to rank with confidence.", "The gap depends on the order: in r²SCAN+U and on the same k-points, another state, with opposed spins and no net moment, has a gap of 0.74 eV.", "The electrons with a U may settle in several states, and this is the lowest that a search found in this cell.", "The crystal comes out as a metal with its U, which suits insulators: a U favours moments, and an order of charges or orbitals that would open a gap can be missed."]}, "run_times": {"this_property": ["Our DFT code, r²SCAN+U single point with density of states (20 atoms, 210 k-points, 1,188-point k-mesh for the density of states, spin-polarised): 81 s on 16 vCPUs (AMD EPYC)."]}}